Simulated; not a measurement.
{"formula": "CaZrPt2Ga2", "space_group": "P-3m1", "property": "orbital make-up of the electronic states", "method": {"name": "r²SCAN, with Löwdin's projections of the states", "program": "our DFT code", "known_error": "In our tests on 61 crystals, our DFT code and VASP agreed within 0.05 eV on a centre and 1 point on a share nine times in ten, but another choice of orbitals often changes a share by 10 to 60% of itself, and typically moves a centre by 0.1 eV, or by 0.3 for an early metal's d and 0.7 for a metal's p."}, "notes": ["Our DFT code projects the states on free atoms' orbitals, made orthogonal by Löwdin's method, and our own script averages over energy, so counts and shares are approximate.", "A shell's centre is the mean energy of the middle 80% of its filled states, over all its element's atoms, and its marks are the means around their 10% and 90% points. Its count includes its share of the bonds, so a formally empty shell has one too.", "Energies are from the Fermi level, and states are counted down to −12 eV, or −17 for Zr 4d, Ga 4s and Ga 4p. A shell may have gaps between its marks, so its centre is a mean and needn't be a level. Weight in a distant band can pull a mark far out, and the centre too.", "Densities of states are of both spins, and are converged to about 5%, except beside narrow peaks and in dips. Those at the Fermi level are averaged over about 0.1 eV, so beside a steep edge they take in its tail.", "The rest of the states lies in shells that aren't named, such as most elements' outer s, or in no orbital, as between the atoms. Most metals' empty p shells aren't projected on, so their neighbours' counts and shares take in part of that weight.", "The empty d shell of Ca is projected on for the shares, and not for the counts.", "The d shell of Ca is wide enough to take in part of the neighbours' states, so its weight at the Fermi level can be too high.", "These states are calculated without spin–orbit coupling, which would split Pt 5d."], "structure": {"cell": {"a": 4.4, "c": 6.979}, "sites": [["Ca", "1a", 0, 0, 0], ["Zr", "1b", 0, 0, 0.5], ["Pt", "2d", "1/3", "2/3", 0.3013], ["Ga", "2d", "1/3", "2/3", 0.7127]], "relaxed_in": "r²SCAN", "starting_structure": "a calculated one from the Alexandria database"}, "values": {"filled_shells": {"Zr 4d": {"electrons_per_atom": 3.0, "centre_eV": -2.81, "lower_mark_eV": -6.4, "upper_mark_eV": -0.3}, "Pt 5d": {"electrons_per_atom": 9.0, "centre_eV": -3.5, "lower_mark_eV": -4.9, "upper_mark_eV": -2.2}, "Ga 4s": {"electrons_per_atom": 1.3, "centre_eV": -6.6, "lower_mark_eV": -8.5, "upper_mark_eV": -1.9}, "Ga 4p": {"electrons_per_atom": 2.5, "centre_eV": -2.71, "lower_mark_eV": -5.5, "upper_mark_eV": -0.3}}, "states_at_the_fermi_level_per_eV_per_atom": 0.54, "mean_states_per_eV_per_atom_in_ranges_from_the_fermi_level": {"−1.5 to 0 eV": 0.52, "−0.3 to 0 eV": 0.64, "0 to 0.3 eV": 0.45, "0 to 1.5 eV": 0.4}, "shares_at_the_fermi_level_percent": {"Ga 4p": 36, "Zr 4d": 29, "Pt 5d": 19, "Ca 3d": 7, "Ga 4s": 1, "the rest": 8}, "states_at_the_fermi_level_per_eV_per_atom_of_its_element": {"Ca 3d": 0.24, "Zr 4d": 0.92, "Pt 5d": 0.31, "Ga 4s": 0.017, "Ga 4p": 0.58}}, "ground_state": {"method": "r²SCAN", "program": "our DFT code", "energy_above_hull_meV_per_atom": 33, "magnetic_order": "none"}, "notes_on_the_results": {"notes": ["Within 1.5 eV of the Fermi level the density of states, per eV and atom and averaged over about 0.1 eV, is highest (0.71) at the upper end of that range. Within 1.5 eV of the Fermi level it is lowest (0.24) at the lower end of that range."]}, "run_times": {"this_property": ["Our DFT code, r²SCAN single point with density of states, 2 runs (6 atoms, 405 k-points, 2,890-point k-mesh for the density of states): 10 s each on 16 vCPUs (AMD EPYC).", "Of these, the runs added for the analysis of the shells (methods run: r²SCAN) used 2.7 vCPU-minutes.", "Of these, the runs added for the analysis of the Fermi level (methods run: r²SCAN) used 2.7 vCPU-minutes.", "A calculation may also rest on runs that weren't added for it."]}}